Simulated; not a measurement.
{"about": "The threshold displacement energy is the least kinetic energy that one atom of a crystal has to be given for a defect to be left behind. It decides which ions and electrons damage the crystal in plasma etching, ion implantation and electron microscopy, and it depends strongly on the direction of the kick.", "case": "C, bonded to 4 C, in C (diamond structure), kicked in one direction (random direction 6, along [−0.04 −0.73 1], 35° from pointing at a bonded neighbour)", "series": ["Displacing C, bonded to 4 C, in C (diamond structure), as the kick's direction (indexed in cubic axes) changes", "Displacing an atom A, bonded to 4 A, in crystals A of the diamond structure, with the kick's direction fixed (random direction 6, along [−0.04 −0.73 1], 35° from pointing at a bonded neighbour), as the crystal changes"], "method": "Born–Oppenheimer molecular dynamics in r²SCAN, in VASP (plane waves to 400 eV, the PAW files C_GW_new, the Γ point alone, no spin, and Gaussian smearing of 0.1 eV), in a cell of 184 atoms at the lattice constants of r²SCAN. One atom of the relaxed crystal is given the kick, and our own velocity Verlet integrator moves the atoms on VASP's forces. Friction on the half of the atoms that lie farthest from the kick stands in for the rest of the crystal. A trajectory ends once every atom is back on a site of its own element, though not necessarily its first one, or once the damage has stopped changing. What is left is then relaxed, and counts as damage if an atom is still out of place and the cell lies over 0.5 eV above the perfect one. The kick is raised in strides of 20%, or more while no atom gets far, and the first stride that leaves damage is halved. Where an atom first went over 1.8 bonds and came back, at under two thirds of the threshold, the kicks 9.5% on either side are tried too.", "limits": "The nuclei are classical and start at rest, with no thermal or zero-point motion, which would blur the threshold. The electrons stay in their lowest state without spin, so excited states and doping play no part. The cell as a whole is neutral, though a vacancy and an interstitial in it can take opposite charges. Damage counts as lasting if it's still there at the end, however small the barrier to its healing, so much of it may not survive at room temperature. A stronger kick doesn't always leave more damage, and a narrow window of damage can be missed between the kicks that were tried, or below them.", "tests_of_the_method": "The cell's size, the friction and the rules for ending a trajectory were tested without DFT, on 180 thresholds in eight classical models of Si, diamond, SiC, GaN, CdTe, quartz and MgO, against longer runs in cells of about 4,000 atoms with no friction, and with the damage relaxed in both. Of the thresholds for any damage, 60% were the same and 86% within 20%, but 8% differed by over a factor of 1.5, and those for a vacancy and an interstitial did about as well. In the same models a search in steps of 9.5% found a lower window of damage in a tenth of the cases, a median 30% lower. The PAW files' errors at short range are from two free atoms' energy in r²SCAN, in VASP at 400 eV, less that with all electrons, in PySCF. Of 24 relaxed vacancy–interstitial pairs that were drawn at random (in Al2O3, AlN, GaAs, Ge, MgO, Si3N4, SiC, SiGe, SiO2), and run for 0.5 ps at about 250 K, 24 lasted. ", "lab_check": "In tetrahedral semiconductors this method passed its check against measurements. It sets r²SCAN's least threshold for a vacancy and an interstitial, over 10 to 16 directions, against one study's least threshold for each atom, as measured by irradiation with electrons: Si in Si, 10.4 against 12.9 eV (−19%, Loferski and Rappaport, Phys. Rev. 111, 432 (1958)); Ge in Ge, 9.52 against 14.5 eV (−34%, Loferski and Rappaport, Phys. Rev. 111, 432 (1958)); C in diamond, 31.1 against 35 eV (−11%, Phys. Rev. B 14, 3690 (1976)); C in SiC (3C), 18 against 21 eV (−14%, Limoge, C. R. Physique 9, 370 (2008)); As in GaAs, 10.4 against 10 eV (+4%, Barry et al., IEEE Trans. Nucl. Sci. 37, 1726 (1990)); P in InP, 10.4 against 8 eV (+30%, Massarani and Bourgoin, Phys. Rev. B 34, 2470 (1986)); Ga in GaN, 23.7 against 19 eV (+25%, IEEE Trans. Nucl. Sci. (2002)). The median error is 19%, against a pass mark of 25%. Of the 13 pairs whose measured values differ by a factor of 1.5 or more, 11 are in the right order, against a mark of 80%, and the error in their log ratios is 32% of those ratios' size, against a mark of 50%. Our rule for an empty site was changed after InP's first results had been seen. That is 7 of the 14 atoms that were planned, and the rest were left out for their cost and their little use in chips. Indium in InP wasn't among them, as its two measurements disagree (3 to 4 eV, and 6.7), but our 10.4 eV is at least 55% over both, and with 6.7 the pairs' order would just miss its mark. Our damage may be among any element and has to last only a picosecond or less, whereas a measurement is put down to one element, and sees only defects that last far longer.", "crystal_in_r²SCAN": {"name": "C (diamond structure)", "axes_in_which_directions_are_indexed_Å": {"a": [3.558, 0.0, 0.0], "b": [0.0, 3.558, 0.0], "c": [0.0, 0.0, 3.558]}, "volume_per_atom_Å³": 5.63, "masses_Da": {"C": 12.01}, "shortest_distance_between_the_supercell's_images_Å": 11.0, "the_struck_atom's_bonds_Å": {"C": [1.54, 1.54, 1.54, 1.54]}, "the_struck_atom's_Bader_charge": 0.0, "mean_Bader_charges": {"C": 0.0}}, "direction": {"name": "random direction 6, along [−0.04 −0.73 1], 35° from pointing at a bonded neighbour", "unit_vector": [-0.028, -0.59, 0.807], "atoms_near_its_line": [{"element": "C", "ahead_Å": 0.17, "aside_Å": 1.53}, {"element": "C", "ahead_Å": 1.27, "aside_Å": 0.88}, {"element": "C", "ahead_Å": 2.48, "aside_Å": 0.39}, {"element": "C", "ahead_Å": 2.65, "aside_Å": 1.29}, {"element": "C", "ahead_Å": 3.75, "aside_Å": 0.97}, {"element": "C", "ahead_Å": 4.97, "aside_Å": 0.79}]}, "threshold_displacement_energy_in_r²SCAN": {"for_any_lasting_damage": {"eV": 26.0, "between_eV": [24.8, 27.1]}, "for_a_vacancy_and_an_interstitial": {"eV": 59.0, "between_eV": [56.3, 61.6]}, "about": "Each is the middle of the two kicks that it lies between. The second needs an empty site: one that is left over when as many sites as possible are each given an atom of their own, within 0.8 of their shortest bond, or 0.65 for an atom of another element that has a nearer site. The second is usually sought up to three times the first, or 153 eV. The first also counts switched bonds and swapped atoms, if they cost over 0.5 eV. Either counts damage among any of the crystal's elements, and not only the struck one."}, "kicks_tried_in_r²SCAN": [{"kick_eV": 11.9, "outcome": "no damage: the crystal healed", "farthest_move_of_the_struck_atom_Å": 0.8, "most_kinetic_energy_of_another_atom_eV": 2.0, "fs": 38, "steps": 25, "drift_in_energy_as_percent_of_the_kick": 1.1}, {"kick_eV": 17.2, "outcome": "no damage: the crystal healed", "farthest_move_of_the_struck_atom_Å": 1.08, "most_kinetic_energy_of_another_atom_eV": 2.8, "fs": 41, "steps": 31, "drift_in_energy_as_percent_of_the_kick": 0.9}, {"kick_eV": 20.6, "outcome": "no damage: the crystal healed", "farthest_move_of_the_struck_atom_Å": 1.28, "most_kinetic_energy_of_another_atom_eV": 3.3, "fs": 45, "steps": 36, "drift_in_energy_as_percent_of_the_kick": 0.9}, {"kick_eV": 24.8, "outcome": "no damage: the crystal healed", "farthest_move_of_the_struck_atom_Å": 1.53, "most_kinetic_energy_of_another_atom_eV": 3.8, "fs": 76, "steps": 57, "drift_in_energy_as_percent_of_the_kick": -0.1}, {"kick_eV": 27.1, "outcome": "damage with no empty site (atoms between sites or sharing one: 2 C)", "farthest_move_of_the_struck_atom_Å": 1.68, "most_kinetic_energy_of_another_atom_eV": 4.1, "stored_energy_eV": 7.43, "fs": 208, "steps": 109, "drift_in_energy_as_percent_of_the_kick": -0.3}, {"kick_eV": 29.7, "outcome": "damage with no empty site (atoms between sites or sharing one: 2 C)", "farthest_move_of_the_struck_atom_Å": 1.91, "most_kinetic_energy_of_another_atom_eV": 4.3, "stored_energy_eV": 7.43, "fs": 190, "steps": 87, "drift_in_energy_as_percent_of_the_kick": 0.0}, {"kick_eV": 35.7, "outcome": "no damage: the crystal healed", "farthest_move_of_the_struck_atom_Å": 2.21, "most_kinetic_energy_of_another_atom_eV": 4.8, "fs": 142, "steps": 89, "drift_in_energy_as_percent_of_the_kick": 0.7}, {"kick_eV": 42.8, "outcome": "no damage: the crystal healed, after 2 C atoms had changed places", "farthest_move_of_the_struck_atom_Å": 2.56, "most_kinetic_energy_of_another_atom_eV": 5.6, "fs": 107, "steps": 74, "drift_in_energy_as_percent_of_the_kick": 0.0}, {"kick_eV": 51.4, "outcome": "no damage: the crystal healed, after 2 C atoms had changed places", "farthest_move_of_the_struck_atom_Å": 2.96, "most_kinetic_energy_of_another_atom_eV": 9.6, "fs": 194, "steps": 133, "drift_in_energy_as_percent_of_the_kick": -0.4}, {"kick_eV": 56.3, "outcome": "no damage: the crystal healed, after 2 C atoms had changed places", "farthest_move_of_the_struck_atom_Å": 3.15, "most_kinetic_energy_of_another_atom_eV": 11.7, "fs": 119, "steps": 103, "drift_in_energy_as_percent_of_the_kick": -0.3}, {"kick_eV": 61.6, "outcome": "damage (empty sites: 1 C; atoms between sites or sharing one: 2 C)", "farthest_move_of_the_struck_atom_Å": 3.35, "most_kinetic_energy_of_another_atom_eV": 14.3, "stored_energy_eV": 19.04, "fs": 210, "steps": 130, "drift_in_energy_as_percent_of_the_kick": -0.4}], "course_of_the_weakest_damaging_kick_in_r²SCAN": {"kick_eV": 27.1, "columns": ["fs", "the struck atom's distance from its site, Å", "its kinetic energy, eV", "the cell's potential energy, eV"], "rows": [[2.16, 0.44, 22.36, 4.67], [3.25, 0.63, 17.32, 9.26], [5.04, 0.89, 11.53, 12.55], [7.22, 1.15, 8.52, 13.81], [10.78, 1.45, 3.36, 20.07], [15.83, 1.65, 0.77, 23.24], [24.36, 1.67, 0.56, 21.93], [36.13, 1.6, 0.51, 20.91], [55.35, 1.33, 0.95, 20.48], [81.18, 0.51, 0.79, 16.63], [122.09, 0.89, 0.08, 15.99], [180.07, 0.78, 0.25, 12.4]], "highest_potential_energy": {"eV": 23.46, "as_percent_of_the_kick": 87, "fs": 17.6, "the_struck_atom's_distance_from_its_site_Å": 1.67}, "most_kinetic_energy_of_another_atom": {"element": "C", "eV": 4.07, "fs": 7.2}, "closest_approaches_Å": {"C–C": 1.1}, "error_of_the_PAW_files_for_two_free_atoms_that_close_as_percent_of_the_kick": {"C–C": 0.1}}, "what_it_leaves_in_r²SCAN": {"kick_eV": 27.1, "the_struck_atom_ends": "between sites, 0.8 Å from its start", "empty_sites": [], "atoms_out_of_place": 2, "those_atoms": [{"atom": "another C (number 117)", "moved_Å": 0.75, "nearest_site": "C", "from_that_site_Å": 0.75, "neighbours_Å": [["C", 1.38], ["C", 1.54], ["C", 1.55], ["C", 1.7]]}, {"atom": "the struck C (number 0)", "moved_Å": 0.75, "nearest_site": "C", "from_that_site_Å": 0.75, "neighbours_Å": [["C", 1.38], ["C", 1.54], ["C", 1.55], ["C", 1.7]]}], "atoms_that_took_a_like_atom's_site": 0, "stored_energy_eV": 7.43, "stored_as_percent_of_the_kick": 27}, "what_the_weakest_kick_that_empties_a_site_leaves_in_r²SCAN": {"kick_eV": 61.6, "the_struck_atom_ends": "on another site of its own element, 2.9 Å from its start", "empty_sites": [{"element": "C", "from_the_struck_atom's_site_Å": 1.54}], "atoms_out_of_place": 2, "those_atoms": [{"atom": "another C (number 127)", "moved_Å": 2.38, "nearest_site": "C", "from_that_site_Å": 0.64, "from_the_nearest_empty_site_or_its_periodic_image_Å": 4.73, "shares_that_site_with_number": 124, "neighbours_Å": [["C", 1.28], ["C", 1.41], ["C", 1.41]]}, {"atom": "another C (number 124)", "moved_Å": 0.64, "nearest_site": "C", "from_that_site_Å": 0.64, "from_the_nearest_empty_site_or_its_periodic_image_Å": 5.73, "shares_that_site_with_number": 127, "neighbours_Å": [["C", 1.28], ["C", 1.41], ["C", 1.41]]}], "atoms_that_took_a_like_atom's_site": 2, "stored_energy_eV": 19.04, "stored_as_percent_of_the_kick": 31}, "energies_by_method": {"about": "Single points in VASP, without spin, on the r²SCAN structures from the kick of 27.1 eV, each less the perfect cell's energy in the same method. They show how far the methods agree on the energies behind the threshold, and aren't thresholds themselves.", "potential_energy_of_its_highest_frame": {"r²SCAN": {"eV": 23.46}, "PBEsol": {"eV": 22.18, "percent_over_r²SCAN": -5.5}, "RPBE": {"eV": 22.53, "percent_over_r²SCAN": -4.0}, "HSE06": {"eV": 23.98, "percent_over_r²SCAN": 2.2}, "with_other_settings": {"r²SCAN on four k-points": {"eV": 23.5, "percent_over_r²SCAN": 0.1}}, "the_methods_agree_on_its_sign": true}, "energy_stored_in_the_relaxed_damage": {"r²SCAN": {"eV": 7.43}, "PBEsol": {"eV": 7.02, "percent_over_r²SCAN": -5.5}, "RPBE": {"eV": 7.15, "percent_over_r²SCAN": -3.8}, "HSE06": {"eV": 7.44, "percent_over_r²SCAN": 0.2}, "with_other_settings": {"r²SCAN on four k-points": {"eV": 7.5, "percent_over_r²SCAN": 1.0}}, "the_methods_agree_on_its_sign": true}, "spin": "In r²SCAN, a start from parallel moments on the atoms around the damage finds no lower state with spin."}, "projectiles_from_r²SCAN's_threshold_for_any_damage": {"about": "The least energy with which each could hand a free atom of this element 26.0 eV, in one head-on collision. These aren't a real ion's thresholds: it loses energy on its way in and pushes on several atoms at once, but in a compound can hand on more by way of another element's atom.", "ions_eV": {"H": 91.0, "He": 34.7, "B": 26.1, "F": 27.4, "Ar": 36.6, "As": 54.6, "Xe": 84.6}, "electron_keV": 127.0}, "structures": {"about": "Lengths are in Å, positions are Cartesian, and atoms are counted from 0.", "primitive_cell": {"symbols": ["C", "C"], "cell": [[0.0, 1.7788, 1.7788], [1.7788, 0.0, 1.7788], [1.7788, 1.7788, 0.0]], "positions": [[2.6682, 2.6682, 2.6682], [0.0, 0.0, 0.0]]}, "struck_atom_of_the_primitive_cell": 0, "supercell_in_primitive_vectors": [[-5, 2, 3], [3, 3, -2], [-4, 2, -2]], "struck_atom_of_the_supercell": {"number": 0, "starts_at": [11.562, -9.783, -4.447]}, "supercell_after_the_kick_of_27.1_eV": {"symbols": ["C", "C", "C", "C", "C", "C", "C", "C", "C", "C", "C", "C", "C", "C", "C", "C", "C", "C", "C", "C", "C", "C", "C", "C", "C", "C", "C", "C", "C", "C", "C", "C", "C", "C", "C", "C", "C", "C", "C", "C", "C", "C", "C", "C", "C", "C", "C", "C", "C", "C", "C", "C", "C", "C", "C", "C", "C", "C", "C", "C", "C", "C", "C", "C", "C", "C", "C", "C", "C", "C", "C", "C", "C", "C", "C", "C", "C", "C", "C", "C", "C", "C", "C", "C", "C", "C", "C", "C", "C", "C", "C", "C", "C", "C", "C", "C", "C", "C", "C", "C", "C", "C", "C", "C", "C", "C", "C", "C", "C", "C", "C", "C", "C", "C", "C", "C", "C", "C", "C", "C", "C", "C", "C", "C", "C", "C", "C", "C", "C", "C", "C", "C", "C", "C", "C", "C", "C", "C", "C", "C", "C", "C", "C", "C", "C", "C", "C", "C", "C", "C", "C", "C", "C", "C", "C", "C", "C", "C", "C", "C", "C", "C", "C", "C", "C", "C", "C", "C", "C", "C", "C", "C", "C", "C", "C", "C", "C", "C", "C", "C", "C", "C", "C", "C"], "cell": [[8.894, -3.5576, -5.3364], [1.7788, 1.7788, 10.6728], [0.0, -10.6728, -3.5576]], "positions": [[11.8, -10.29, -3.94], [8.88, -12.45, -7.12], [9.74, -9.68, -2.77], [7.09, -12.46, -5.35], [11.57, -8.03, -2.67], [8.79, -10.68, -5.42], [11.58, -9.79, -0.91], [8.91, -12.39, -3.59], [7.95, -7.97, -2.66], [5.33, -10.68, -5.33], [9.78, -6.23, -2.67], [7.08, -8.88, -5.35], [11.56, -4.45, -2.67], [8.85, -7.07, -5.35], [9.78, -8.01, -0.9], [7.09, -10.67, -3.57], [11.56, -6.23, -0.89], [8.79, -8.81, -3.56], [11.56, -8.01, 0.89], [8.91, -10.65, -1.84], [6.23, -8.01, -0.89], [3.56, -10.68, -3.55], [8.01, -6.22, -0.89], [5.33, -8.89, -3.55], [9.79, -4.44, -0.89], [7.08, -7.09, -3.55], [11.58, -2.65, -0.88], [8.89, -5.33, -3.56], [8.01, -8.01, 0.88], [5.33, -10.68, -1.78], [9.78, -6.22, 0.88], [7.11, -8.89, -1.78], [11.57, -4.44, 0.89], [8.88, -7.11, -1.78], [9.76, -8.0, 2.64], [7.14, -10.68, -0.01], [11.55, -6.23, 2.66], [8.9, -8.89, -0.01], [11.45, -8.0, 4.4], [8.9, -10.68, 1.77], [4.43, -6.25, -0.83], [1.78, -8.89, -3.56], [6.22, -4.45, -0.88], [3.55, -7.11, -3.54], [8.01, -2.65, -0.9], [5.32, -5.33, -3.54], [9.74, -0.79, -0.99], [7.11, -3.56, -3.56], [4.55, -8.09, 0.89], [1.78, -10.67, -1.78], [6.25, -6.23, 0.9], [3.56, -8.89, -1.77], [8.02, -4.43, 0.88], [5.32, -7.12, -1.75], [9.81, -2.61, 0.85], [7.11, -5.33, -1.77], [11.82, -0.81, 0.81], [8.89, -3.55, -1.78], [6.26, -8.02, 2.68], [3.56, -10.67, 0.0], [8.01, -6.22, 2.66], [5.39, -8.93, -0.01], [9.79, -4.43, 2.65], [7.12, -7.12, 0.0], [11.59, -2.64, 2.63], [8.9, -5.32, 0.0], [7.99, -8.0, 4.44], [5.36, -10.7, 1.78], [9.75, -6.21, 4.43], [7.13, -8.91, 1.77], [11.55, -4.44, 4.44], [8.89, -7.11, 1.76], [9.72, -7.98, 6.21], [7.12, -10.69, 3.56], [11.45, -6.18, 6.22], [8.87, -8.9, 3.53], [4.44, -4.51, 0.92], [1.76, -7.11, -1.76], [6.22, -2.68, 0.89], [3.53, -5.37, -1.72], [8.0, -0.87, 0.87], [5.32, -3.57, -1.76], [4.55, -6.22, 2.75], [1.77, -8.87, 0.0], [6.25, -4.44, 2.68], [3.6, -7.22, 0.1], [8.02, -2.65, 2.66], [5.34, -5.35, 0.02], [9.81, -0.85, 2.61], [7.12, -3.55, 0.0], [6.25, -6.22, 4.47], [3.67, -8.94, 1.79], [8.0, -4.43, 4.45], [5.4, -7.13, 1.8], [9.79, -2.65, 4.43], [7.13, -5.33, 1.78], [11.57, -0.89, 4.44], [8.91, -3.52, 1.76], [7.99, -6.21, 6.23], [5.37, -8.91, 3.57], [9.75, -4.42, 6.22], [7.13, -7.11, 3.56], [11.56, -2.67, 6.23], [8.89, -5.32, 3.55], [2.65, -2.69, 0.9], [-0.05, -5.33, -1.82], [4.44, -0.9, 0.89], [1.76, -3.59, -1.75], [6.22, 0.89, 0.89], [3.55, -1.8, -1.76], [4.45, -2.68, 2.67], [1.52, -5.41, 0.08], [6.23, -0.89, 2.66], [3.53, -3.61, 0.04], [8.02, 0.9, 2.64], [5.32, -1.8, 0.01], [4.46, -4.44, 4.45], [1.54, -6.61, 1.28], [6.23, -2.66, 4.45], [3.6, -5.43, 1.88], [8.02, -0.89, 4.43], [5.33, -3.58, 1.79], [9.79, 0.89, 4.43], [7.12, -1.77, 1.77], [4.45, -6.23, 6.23], [1.82, -8.81, 3.48], [6.22, -4.44, 6.24], [3.67, -7.12, 3.6], [8.0, -2.66, 6.23], [5.39, -5.32, 3.59], [9.78, -0.89, 6.22], [7.13, -3.54, 3.55], [11.56, 0.89, 6.23], [8.92, -1.76, 3.53], [6.22, -6.23, 8.02], [3.57, -8.89, 5.34], [7.98, -4.44, 8.02], [5.36, -7.12, 5.36], [9.78, -2.66, 8.01], [7.12, -5.33, 5.35], [11.56, -0.88, 8.01], [8.88, -3.54, 5.33], [4.46, 0.88, 2.67], [1.77, -1.79, 0.0], [4.45, -0.9, 4.45], [1.76, -3.57, 1.77], [6.26, 0.86, 4.44], [3.55, -1.79, 1.78], [4.44, -2.67, 6.23], [1.78, -5.33, 3.53], [6.23, -0.91, 6.23], [3.56, -3.57, 3.56], [8.0, 0.88, 6.21], [5.34, -1.78, 3.55], [4.43, -4.45, 8.02], [1.79, -7.11, 5.32], [6.2, -2.68, 8.04], [3.56, -5.34, 5.33], [7.99, -0.9, 8.01], [5.34, -3.55, 5.34], [9.73, 0.88, 7.97], [7.12, -1.78, 5.33], [2.67, 2.67, 2.7], [0.0, 0.0, -0.01], [4.49, 0.85, 6.24], [1.78, -1.78, 3.56], [4.44, -0.91, 8.03], [1.78, -3.56, 5.33], [6.23, 0.87, 8.02], [3.56, -1.78, 5.34], [4.41, -2.75, 9.86], [1.78, -5.34, 7.11], [6.21, -0.92, 9.8], [3.55, -3.56, 7.12], [7.99, 0.88, 9.78], [5.33, -1.79, 7.13], [4.49, 2.66, 8.04], [1.79, 0.02, 5.33], [4.45, 0.88, 9.79], [1.78, -1.77, 7.11], [6.23, 2.67, 9.8], [3.57, -0.01, 7.12], [4.45, 2.67, 11.57], [1.78, 0.02, 8.87]]}}, "run_times": ["r²SCAN relaxation of the crystal's own cell in VASP (2 atoms): 37 s on 16 vCPUs (AMD EPYC).", "r²SCAN relaxation in VASP (184 atoms): 259 s on 32 vCPUs (AMD EPYC).", "a leg of a r²SCAN trajectory in VASP, 16 runs (184 atoms): 416 to 3,651 s each on 32 vCPUs (AMD EPYC, Intel Xeon).", "r²SCAN relaxation after a trajectory, in VASP, 3 runs (184 atoms): 360 to 735 s each on 32 vCPUs (AMD EPYC).", "single points in VASP (r²SCAN, PBEsol, RPBE), 3 runs (184 atoms): 99 to 161 s each on 32 vCPUs (AMD EPYC).", "single point in VASP (r²SCAN), 4 runs (184 atoms): 162 to 239 s each on 32 vCPUs (AMD EPYC, Intel Xeon).", "single points in VASP (r²SCAN, HSE06), 3 runs (184 atoms): 513 to 610 s each on 32 vCPUs (AMD EPYC, Intel Xeon).", "r²SCAN single point in VASP, with Bader's charges by critic2 (184 atoms): 113 s on 32 vCPUs (AMD EPYC)."]}